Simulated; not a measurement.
{"formula": "Ag2InAlTe4", "space_group": "I-4", "property": "large polarons", "method": {"name": "r²SCAN+rVV10, by Fröhlich's model and Feynman's solution of it, from the band masses, the Born charges and the vibrations at Γ, with the response to a field in r²SCAN", "program": "dft", "known_error": "In our tests on six simple semiconductors and halides, the electrons' coupling lay within 20% of the value that follows from measurements in five (listed by Devreese, arXiv:cond-mat/0004497) and was half of it in CuCl (whose measured phonon we took from memory), and holes, edges of d or f bands and compounds of Pb, Bi or Po weren't tested."}, "notes": ["Spin–orbit coupling is left out. Where an edge is made of the levels of In or Te, other than s levels, it can change that carrier's mass severalfold, and the other values change with the mass.", "Masses are in electron masses, at the polar phonons' energy from each band edge, and α is the Fröhlich coupling. The model leaves out short-range forces, which can trap a carrier whatever its α.", "The remaining notes are on the crystal's structure and ground state.", "r²SCAN+rVV10 puts Cu's and Ag's filled d levels too high, so such a compound's gap is typically 0.6 to 1.1 eV too narrow, and can close.", "With spin–orbit coupling a gap in r²SCAN+rVV10 is usually too narrow, so it needn't be nearer the real one than the gap without."], "caution": "Some of these results are doubtful; see the notes after them.", "structure": {"cell": {"a": 6.412, "c": 12.382}, "sites": [["Ag", "2a", 0, 0, 0], ["Ag", "2c", 0, 0.5, 0.25], ["In", "2b", 0, 0, 0.5], ["Al", "2d", 0, 0.5, 0.75], ["Te", "8g", 0.2373, 0.2584, 0.8693]], "relaxed_in": "r²SCAN+rVV10", "starting_structure": "a calculated one, made by putting other elements into a structure from the Materials Project or the Crystallography Open Database and relaxing it with the learned potential PET-OMat"}, "values": {"electron_frohlich_coupling": 0.199, "electron_polaron_binding_meV": 4.5, "electron_polaron_mass_m_e": 0.12, "hole_frohlich_coupling": 0.389, "hole_polaron_binding_meV": 8.8, "hole_polaron_mass_m_e": 0.48, "mean_longitudinal_polar_phonon_meV": 23}, "ground_state": {"method": "r²SCAN+rVV10", "program": "dft", "energy_above_hull_meV_per_atom": 0, "magnetic_order": "none"}, "notes_on_the_results": {"notes": ["ε∞ is 8.55 and ε₀ is 10.7, and 1/ε∞ − 1/ε₀, as a mean over directions, is 0.0236. The longitudinal polar modes that screen most lie between 14 and 39 meV.", "Electrons, at Γ: the conductivity mass is 0.11, and α uses ⟨√m⟩² = 0.11. Summed over the polar modes, α is 0.20, and with a mean phonon of 23 meV the length √(ħ/2mω) is 39.0 Å. The polaron is bound by 4.5 meV, and its mass is 0.12.", "Holes, at Γ: the conductivity mass is 0.44, and α uses ⟨√m⟩² = 0.43. Summed over the polar modes, α is 0.39, and with a mean phonon of 23 meV the length √(ħ/2mω) is 19.7 Å. The polaron is bound by 8.8 meV, and its mass is 0.48. With the band's anisotropy, the coupling adds to the polaron's mass, to first order, as α = 0.49 would in a round band. By direction and band, the masses run from about 0.11 to 0.72 or more, so one mass stands for them only roughly.", "Each band within 0.12 eV of an edge is calculated out to 0.4 Å⁻¹ from it, and interpolated smoothly between the calculated directions. The conductivity mass is from the carriers' mean squared speed in those bands, by Boltzmann's weights. Their kT is set to two fifths of the phonons' energy, so that a parabolic band's current would be carried at that energy.", "For the coupling and the range of masses, a band is taken as a parabola in each direction, which understates α and the polaron's mass where it flattens further out. Where it doesn't reach the phonons' energy, the parabola is fitted where it comes nearest to that, and is rough. In the coupling, a split-off band counts by its Boltzmann factor at 300 K, or is left out if it's over 0.04 eV away and flat in some direction. A polaron's mass is the conductivity mass times the factor that Feynman's whole solution gives for the ellipsoid that best fits its band.", "With so narrow a calculated gap, ε∞ and a light band's mass can be far off, and the polarons' values with them."]}, "run_times": {"this_property": ["r²SCAN+rVV10 finite-difference Γ-point phonons with their ground state (8 atoms, 5×5×5 k-mesh): 3.3 min on 16 vCPUs (AMD EPYC).", "r²SCAN DFPT permittivity and Born charges with their ground state (8 atoms, 5×5×5 k-mesh, 6×6×6 k-mesh for the field's response in a reduced basis): 4.2 min on 16 vCPUs (AMD EPYC).", "r²SCAN+rVV10 single point with band energies, 2 runs (8 atoms, 36 k-points): 59 s (bands at 169 k-points) and 60 s (bands at 49 k-points) on 4 vCPUs (Intel Xeon).", "Together these used 2.1 vCPU-hours."]}}